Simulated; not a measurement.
{"formula": "BaMn2Sb2", "space_group": "I4/mmm", "property": "sound speeds, the Debye temperature, and rough estimates of the thermal conductivity", "method": {"name": "Christoffel's equation for sound, starting from the crystal as relaxed in LAK", "program": "VASP 6.6.1", "run_in": "LAK", "by_quantity": ["Debye temperature, longitudinal speed of sound, transverse speed of sound: LAK, from the elastic constants"], "in_general": "The elastic constants, from strained cells in the ground state's own method, give the speeds and the Debye temperature. Cahill's model gives the conductivity of a glass, and Slack's formula a rough one for the crystal, with no scattering calculated and the anharmonicity guessed from Poisson's ratio. In our test on 51 measured crystals, with r²SCAN's elastic constants, Slack's was typically off by a factor of 2.6, either way. The ground state's own program gives the stresses. Our own scripts fit the elastic constants to them, and apply the published formulas."}, "values": {"longitudinal_sound_speed_of_a_polycrystal_in_km/s": 3.3, "shear_sound_speed_of_a_polycrystal_in_km/s": 1.81, "Debye_mean_of_the_sound_speeds_in_km/s": 1.97, "highest_sound_speed_in_any_direction_in_km/s": 3.85, "lowest_sound_speed_in_any_direction_in_km/s": 1.48, "acoustic_impedance_of_a_polycrystal_in_MRayl": 18.0, "Debye_temperature_from_the_elastic_constants_in_K": 189, "least_lattice_thermal_conductivity_at_300_K_by_Cahill's_model_in_W/(m_K)": 0.39, "lattice_thermal_conductivity_at_300_K_by_Slack's_formula_in_W/(m_K)": 2.6}, "structure": {"cell": {"a": 4.497, "c": 14.8}, "sites": [["Ba", "2a", 0, 0, 0], ["Mn", "4d", 0, 0.5, 0.25], ["Sb", "4e", 0, 0, 0.3637]], "relaxed_in": "LAK", "starting_structure": "a calculated one from the Materials Project"}, "notes_on_the_results": {"notes": ["Sound, from the elastic constants by VASP's LAK: in a polycrystal 3.30 km/s lengthwise and 1.81 in shear, from a bulk modulus of 35.7 GPa, a shear modulus of 17.8 GPa and a density of 5.45 g/cm³. Its acoustic impedance is 18.0 MRayl.", "The three waves' speeds in km/s are 3.85, 1.81 and 1.48 along a; 3.18, 1.48 and 1.48 along c. Over all directions they range from 1.48 to 3.85.", "Debye temperature: 189 K, from a mean speed of 1.97 km/s, which is over the single crystal's directions and weights the slowest waves most.", "Cahill's model gives 0.39 W/(m K) at 300 K for the conductivity that its lattice would have as a glass, which is roughly the least that it could have.", "Slack's formula gives 2.6 W/(m K) at 300 K, for 5 atoms in the primitive cell and a Grüneisen parameter of 1.69, which is only guessed from Poisson's ratio, 0.29. No scattering of phonons was calculated."]}, "run_times": {"this_calculation": ["The learned potential PET-OMat, finite-difference Hessian to precondition DFT's relaxation, 5 runs (5 atoms): 9 to 10 s each on 4 vCPUs (AMD EPYC), summing to 49 s.", "VASP, LAK relaxation in a fixed cell for the elastic constants, 5 runs (5 atoms, 400 k-points, spin-polarised): from 6.6 min (2 steps) to 32 min (6 steps) on 16 vCPUs (Intel Xeon), summing to 90 min.", "Together these used 24 vCPU-hours."]}}